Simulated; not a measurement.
{"formula": "AgSeO4", "space_group": "Pnma", "property": "magnetic ordering temperature, exchange couplings and magnons", "method": {"name": "r²SCAN fit to collinear orders' energies, with a classical Monte Carlo", "program": "The DFT code and UppASD 6.0.2", "known_error": "Our tests had too few crystals with such spins to give its error."}, "notes": ["The couplings are from the energies of collinear orders, with the relaxed crystal held. 15 runs were made, in cells of up to 48 atoms. The k-meshes have 24 to 48 points.", "The magnons are from linear spin-wave theory without anisotropy.", "The Curie–Weiss temperature is much rougher than an ordering temperature, and can have the wrong sign where couplings compete.", "A coupling's neighbours are the number of such pairs that an atom of its first site has, on average.", "With the same couplings, quantum spins S would have mean-field and Curie–Weiss temperatures (S + 1)/S times as large as these classical ones.", "The remaining notes are on the crystal's structure and ground state.", "r²SCAN can choose the wrong magnetic order, or give one to a crystal that really has none."], "caution": "The crystal's structure or ground state is in some doubt; see the notes after the results.", "structure": {"cell": {"a": 9.139, "b": 7.383, "c": 5.261}, "sites": [["Ag", "4a", 0, 0, 0], ["Se", "4c", 0.1892, 0.25, 0.4499], ["O", "4c", 0.1296, 0.25, 0.7395], ["O", "4c", 0.3762, 0.25, 0.4394], ["O", "8d", 0.1454, 0.0603, 0.3023]], "relaxed_in": "r²SCAN", "starting_structure": "a guess, made by putting other elements into another crystal's structure, and relaxing or resizing it with learned potentials"}, "values": {"neel_temperature_K": 175, "mean_field_temperature_K": 255, "curie_weiss_temperature_K": -242, "model_keeps_the_order": true, "magnon_bandwidth_meV": 213, "fastest_magnon_speed_km_per_s": 110, "slowest_magnon_speed_km_per_s": 47, "mean_spins_with_what_they_induce_μB": {"Ag": 0.6}, "chief_couplings": [{"pair": "Ag–Ag", "distance_Å": 3.69, "neighbours": 2, "spins": "opposed", "J_meV": -18.8}, {"pair": "Ag–Ag", "distance_Å": 5.27, "neighbours": 4, "spins": "parallel", "J_meV": 0.42}, {"pair": "Ag–Ag", "distance_Å": 6.43, "neighbours": 4, "spins": "opposed", "J_meV": -6.8}, {"pair": "Ag–Ag", "distance_Å": 6.43, "neighbours": 4, "spins": "opposed", "J_meV": 0.5}, {"pair": "Ag–Ag", "distance_Å": 6.43, "neighbours": 4, "spins": "opposed", "J_meV": -0.36}]}, "ground_state": {"method": "r²SCAN", "program": "dft", "energy_above_hull_meV_per_atom": 20, "magnetic_order": "antiferromagnetic"}, "notes_on_the_results": {"notes": ["They are fitted to E = −Σ J e·e over pairs of unit vectors, so a positive J favours parallel spins. There are 7 couplings, out to 7.4 Å, which take in those of longer bonds. Of the couplings, 2 are too small to tell from none, and taken as none. The fit misses the energies by 0.48 meV per spin, where those energies span 65 meV per spin. Divalent silver is like divalent copper, for which KCuF₃ came out over four times too warm, and it has hardly been tested here.", "All of one atom's couplings add up to: Ag +65.9 meV. In such a sum each counts as positive where it favours this order. In the model, parallel spins lie 64 meV per spin above this order, with the structure held.", "In the model this order is stable against every small turn, so no spiral, canting or other order lies lower.", "The remaining notes are on the crystal's structure and ground state.", "Learned potentials relaxed some other structures of this formula and put them higher, and DFT didn't calculate them, so one may still be lower.", "Without a U, the gap in r²SCAN of a compound with moments on an open d shell can be several times too narrow."]}, "run_times": {"this_property": ["r²SCAN single point, 14 runs (spin-polarised): from 14 s (24 atoms, 48 k-points) to 42 s (48 atoms, 36 k-points) on 16 vCPUs (AMD EPYC), summing to 5.6 min.", "r²SCAN single point (24 atoms, 48 k-points, spin-polarised): 42 s on 4 vCPUs (AMD EPYC).", "UppASD, classical Heisenberg Monte Carlo temperature scan with the model's ground state and spin waves (4 spins and 36 couplings per cell, supercells of some thousands of spins): 25 s on 16 vCPUs (AMD EPYC).", "Together these used 99 vCPU-minutes."]}}